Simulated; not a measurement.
{"series": "Core levels after a step on Si(100)-(2×1), with one OH and one H on each dimer, and every OH on the same side of the row: first HfL₄ binds at O–H and loses L as HL; and in this step the grafted group loses L as HL to another O–H", "what_changes": "the ligand L", "about": "These values are gathered from the members' own records, and the series may have further members that aren't given here. A pair of members is compared in the methods that have both. The methods disagree on it if two put it in opposite orders, each by more than any stated margin, and it's otherwise too close to tell if one is within that margin. Signs are counted likewise. A percentage is null where the mean size is within the margin. Agreement between methods doesn't show that they're right.", "quantities": [{"quantity": "Hf 4f7/2 binding energy from the clean face's vacuum level, in eV", "methods_and_checks": ["Plane-wave PAW DFT in VASP 6.6.1, as the difference of total energies with and without a core hole, corrected on a surface for the hole's periodic images. Each functional takes the same structure, which r²SCAN+rVV10 in our DFT code relaxed, mostly from a learned potential's proposal. Each element's binding energies are tied to one measured line, so the functionals' agreement on their size shows little, and it's their changes between members that test them. The runs have a frozen core, and on our test molecules r²SCAN's 2p shifts of Al, Si, P and S were on average 6 to 7% larger than all-electron PySCF's, by up to 0.6 eV, and some metals' were off by as large a share or more. A small shift whose initial- and final-state parts nearly cancel can be off by a larger one. A member with unlike atoms of an element gives the sort that its note names. Unless the quantity names an element, that atom can be of another element from one member to the next, as the one that binds comes first. Outside metals each face has its own zero, its vacuum level, so a change of binding energy between faces includes that of their potentials, and spectra wouldn't show it as it stands. Members can differ in their site and coverage, and their own records have the known errors."], "members": [{"member": "Cl", "note": "4f7/2 of Hf in Cl2Hf, bonded to 2 Cl, and to 2 O of the surface; its own record has a doubt; its sort is unchecked against measurements. Its energy was slow to settle, probably as electrons drifted into a level that the hole pulls down, so every functional's value may include some or all of that transfer.", "r²SCAN": 21.52, "HSE06": 21.55, "PBEsol": 21.14}, {"member": "NEtMe", "note": "4f7/2 of Hf in C6H16HfN2, bonded to 2 N, and to 2 O of the surface; its own record has a doubt; its sort is unchecked against measurements. Its energy was slow to settle, probably as electrons drifted into a level that the hole pulls down, so every functional's value may include some or all of that transfer.", "HSE06": 20.26, "PBEsol": 19.94}]}]}